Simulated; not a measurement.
{"formula": "TlMn3I8", "space_group": "R-3m", "property": "magnetocrystalline anisotropy and orbital moments", "method": {"name": "r²SCAN with spin–orbit coupling, by second variation with a local stand-in for r²SCAN's exchange–correlation kernel in the spins' response", "program": "dft", "known_error": "On 20 ferromagnetic metals in our tests, given their measured structures and orders, it had the measured easy direction for 15 and the anisotropy constant within a factor of two for 10, but another order can reverse its sign."}, "notes": ["These values belong to the calculated collinear order, which may well not be the real one, and another order would have others.", "The finest k-mesh has 864 points, with 232 empty bands and a smearing of 0.1 eV.", "An element's sites are numbered as they come in the structure.", "The remaining notes are on the crystal's structure and ground state.", "r²SCAN+U+rVV10 can choose the wrong magnetic order, or give one to a crystal that really has none."], "caution": "The crystal's structure or ground state is in some doubt; see the notes after the results.", "structure": {"cell": {"a": 8.344, "c": 21.498}, "sites": [["Tl", "3a", 0, 0, 0], ["Mn", "9d", 0.5, 0, 0.5], ["I", "6c", 0, 0, 0.2451], ["I", "18h", 0.1698, 0.8302, 0.0915]], "relaxed_in": "r²SCAN+U+rVV10 (U = 1.7 eV on Mn)", "starting_structure": "a calculated one from the Alexandria database"}, "values": {"anisotropy_constant_MJ_per_m3": null}, "ground_state": {"method": "r²SCAN+U+rVV10", "program": "dft", "energy_above_hull_meV_per_atom": 40, "magnetic_order": "ferromagnetic", "kind_of_order_is_decided_in_this_method": false}, "notes_on_the_results": {"notes": ["None of the figures below is given as a value, since it is an oxide or a halide that comes out as a metal, which is often false and then spoils the anisotropy.", "Spin–orbit coupling is added to the collinear state by second variation. In r²SCAN the spin moments within atomic spheres are Tl −0.10, Mn 4.57, I1 0.08 μB. This calculation leaves out the U, so its moments and gap differ from the ground state's. The net spin moment gives μ₀M = 0.39 T.", "The spins come out lying in the plane at right angles to c. Along c they cost 1.87 meV per magnetic atom more, so K = −2.08 MJ/m³, to within about 0.02 from the k-points and their smearing.", "Orbital moments within atomic spheres, in second variation, with the spins along c and then along a, and positive where parallel to the atom's spin: Mn 0.020 and 0.019; I2 −0.006 and −0.007 μB.", "The remaining notes are on the crystal's structure and ground state.", "The magnetic order is undecided, since the lowest states are too close to rank with confidence.", "The ground state's Fermi level lies about 0.4 eV below a gap of about 2.1 eV, with 1 hole between them for every 12 atoms.", "The crystal comes out as a metal with its U, which suits insulators: a U favours moments, and an order of charges or orbitals that would open a gap can be missed."]}, "run_times": {"this_property": ["r²SCAN single point with force-theorem magnetic anisotropy, 2 runs (12 atoms, 108 k-points, spin-polarised): 81 s and 4.9 min (864-point k-mesh for the non-self-consistent bands) on 16 vCPUs (Intel Xeon).", "pymatgen, Ewald sums of magnetic dipoles: 1 s on 4 vCPUs (AMD EPYC).", "Together these used 1.7 vCPU-hours."]}}